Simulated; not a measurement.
{"formula": "CuFeO(PO4)", "space_group": "Pnma", "property": "band gap", "method": {"name": "HSE06, without phonons or spin–orbit coupling", "program": "dft", "known_error": "In our tests on 44 magnetic insulators of 3d metals, HSE06 missed the measured gap, mostly an edge of absorption, by 0.7 eV on average, and was usually too wide."}, "notes": ["Whether the gap is direct is judged in the zone of the magnetic cell, which is twice as large as the crystal's primitive cell and folds its bands.", "Excitations within a partly filled d shell can absorb light far below this gap.", "The remaining notes are on the crystal's structure and ground state.", "r²SCAN+U can choose the wrong magnetic order, or give one to a crystal that really has none."], "caution": "The crystal's structure or ground state is in some doubt; see the notes after the results.", "values": {"band_gap_eV": 3.43, "gap_type": "indirect", "least_direct_gap_eV": 3.55, "sizes_of_the_largest_moments_within_atomic_spheres_μB": {"Fe": 4.0, "Cu": 0.76, "O": 0.23}}, "structure": {"cell": {"a": 7.582, "b": 6.408, "c": 7.146}, "sites": [["Cu", "4a", 0, 0, 0], ["Fe", "4c", 0.1754, 0.25, 0.2871], ["P", "4c", 0.3919, 0.25, 0.869], ["O", "4c", 0.0684, 0.25, 0.5312], ["O", "4c", 0.236, 0.25, 0.0039], ["O", "4c", 0.415, 0.25, 0.3695], ["O", "8d", 0.1236, 0.5564, 0.2399]], "relaxed_in": "r²SCAN+U (U = 2.5 eV on Fe)", "starting_structure": "a measured one from the Crystallography Open Database"}, "ground_state": {"method": "r²SCAN+U", "program": "dft", "energy_above_hull_meV_per_atom": 0, "band_gap_eV": 1.37, "magnetic_order": "antiferromagnetic"}, "notes_on_the_results": {"notes": ["The remaining notes are on the crystal's structure and ground state.", "In its magnetic order, a distortion shifts atoms by up to 0.02 Å, which is averaged out in the structure that is given."]}, "run_times": {"this_property": ["HSE06 single point with band energies (64 atoms, 8 k-points, bands at 1 k-point, spin-polarised): 2.4 min on 32 vCPUs (AMD EPYC)."]}}